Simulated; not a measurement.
{"formula": "Fe13Ge3", "space_group": "Pm-3m", "property": "surface energy and work function", "of": {"face": "(1 1 0)", "terminations": ["Fe7Ge, with Fe6Ge2 at 2.04 Å beneath it as cut", "Fe6Ge2, with Fe7Ge at 2.04 Å beneath it as cut"]}, "method": {"name": "r²SCAN on a slab", "program": "dft", "known_error": "In our r²SCAN tests on four faces of Fe and Ni, work functions were 0.25 to 1.0 eV too low, and Fe's mean surface energy matched measurement; other magnets' are untested."}, "notes": ["The slab was started in the crystal's magnetic order, and no other was tried at the face.", "The surface stress is rough: in our test on one face of a metal, it went from 0.8 to 1.9 N/m with the mesh and the thickness.", "The moments are sizes, for each element's outermost atoms, however deep those lie. Each is within a sphere whose radius is about 0.4 of its atom's shortest bond, so a change in that bond at the face changes the value by that alone.", "The cut breaks 42.4 Fe–Fe (2.46 to 2.94 Å) and 25.4 Fe–Ge (2.52 to 2.89 Å) bonds per nm², for the two new faces together.", "The slab's two sides differ, so its energy and stress are their means, and any pair of numbers is in the order of the terminations.", "The slab is bare and stoichiometric. A learned potential (PET-OMat) chose its cut and starting positions, from which r²SCAN relaxed it, with its middle held. A reconstruction may have been missed, and no other thickness was tried.", "The remaining notes are on the crystal's structure and ground state.", "r²SCAN puts the magnetic metals Cr, Fe and Co too low in energy beside many of their compounds, so one that has been made can seem unstable, most of all where that element is among its competing phases.", "r²SCAN can give a metal moments that are too large, or that the real one lacks, and can choose the wrong order."], "values": {"mean_surface_energy_J_per_m2": 1.95, "work_function_eV": [4.69, 4.59], "mean_tensile_surface_stress_averaged_over_directions_N_per_m": 1.7, "outer_atoms_move_out_from_slab_middle_A": [{"Fe": {"least": -0.14, "greatest": 0.03}, "Ge": 0.15}, {"Fe": -0.06, "Ge": 0.13}], "moment_within_spheres_of_topmost_atoms_μB": [{"Fe": 2.94}, {"Fe": 2.88}], "their_moment_within_spheres_in_the_crystal_μB": [{"Fe": 2.71}, {"Fe": 2.66}]}, "structure": {"cell": {"a": 5.775}, "sites": [["Fe", "1a", 0, 0, 0], ["Fe", "1b", 0.5, 0.5, 0.5], ["Fe", "3c", 0, 0.5, 0.5], ["Fe", "8g", 0.2543, 0.2543, 0.2543], ["Ge", "3d", 0.5, 0, 0]], "relaxed_in": "r²SCAN", "starting_structure": "a calculated one from the Materials Project", "slab": {"atoms": 48, "thickness_A": 12.2, "surface_cell": {"a": 5.77, "b": 8.17, "gamma": 90.0}}}, "ground_state": {"method": "r²SCAN", "program": "dft", "energy_above_hull_meV_per_atom": 31, "magnetic_order": "ferromagnetic"}, "run_times": {"this_property": ["The learned potential PET-OMat, first guess at the structure, which DFT may not use (16 atoms): 10 s on 4 vCPUs (AMD EPYC).", "The learned potential PET-OMat, screening and relaxations of candidate slabs, 3 runs (at most 96 atoms): from 31 s (1 face) to 68 s (7 faces) on 16 vCPUs (AMD EPYC), summing to 2.3 min.", "r²SCAN relaxation in a fixed cell, 4 runs (spin-polarised, cell with vacuum): from 4.7 min (32 atoms, 49 k-points, 4 steps) to 44 min (64 atoms, 25 k-points, 4 steps) on 16 vCPUs, summing to 1.7 h.", "r²SCAN single point, 7 runs (spin-polarised): from 89 s (16 atoms, 1,200 k-points) to 72 min (64 atoms, 49 k-points, cell with vacuum) on 16 vCPUs (AMD EPYC), summing to 2.1 h.", "Together these used 61 vCPU-hours.", "These runs were for 4 cuts of its faces together."]}}